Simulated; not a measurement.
{"formula": "Sc5Zr5As6", "space_group": "Amm2", "property": "relaxed structure and formation energy", "method": {"name": "r²SCAN", "program": "dft", "known_error": "On compounds other than oxides and halides in our tests, it missed measured formation enthalpies by 0.06 eV per atom and volumes by 1.6% on average. Its competing phases and elements may have used any of our builds. Put on one zero, their energies agreed within 0.13 meV per atom in nine of ten, but about one magnetic run in fifty ended in another state."}, "notes": ["A learned potential took the relaxation's first steps, and DFT finished it. No distortion of lower symmetry was looked for, except any that an order of spins or orbitals brings, so the crystal may be unstable against one.", "The hull is built from a list of measured and predicted phases of these elements, in the same method. Most of those were relaxed by a learned potential and then loosely by DFT, which in a few left the potential's cell as it was.", "In our tests the cohesive energies of 22 transition metals missed by 0.4 eV per atom on average, and a compound carries its elements' errors in proportion.", "The states at the Fermi level are averaged over about 0.1 eV.", "A label such as Sc1 counts that element's sites, in the structure's order.", "The formation energy is relative to hcp Sc (ferromagnetic in r²SCAN, unlike the real metal; the moments lower that metal by about 40 meV per Sc atom), ω-Zr (lower in r²SCAN than its usual form) and black As (not its usual form).", "Our list of phases has no other structure of this formula, so none was compared."], "structure": {"cell": {"a": 5.594, "b": 13.923, "c": 8.02}, "sites": [["Sc", "2a", 0, 0, 0], ["Sc", "4d", 0, 0.1293, 0.389], ["Sc", "4e", 0.5, 0.1296, 0.1311], ["Zr", "2b", 0.5, 0, 0.5216], ["Zr", "8f", 0.2502, 0.1664, 0.759], ["As", "2a", 0, 0, 0.6393], ["As", "2b", 0.5, 0, 0.8829], ["As", "4d", 0, 0.1892, 0.0705], ["As", "4e", 0.5, 0.1909, 0.4489]], "relaxed_in": "r²SCAN", "before_relaxation": {"source": "a calculated one from the Alexandria database", "space_group": "Amm2", "cell": {"a": 5.619, "b": 13.946, "c": 8.039}, "sites": [["Sc", "2a", 0, 0, 0], ["Sc", "4d", 0, 0.1287, 0.3873], ["Sc", "4e", 0.5, 0.1291, 0.1306], ["Zr", "2b", 0.5, 0, 0.5195], ["Zr", "8f", 0.2501, 0.1665, 0.7582], ["As", "2a", 0, 0, 0.6398], ["As", "2b", 0.5, 0, 0.88], ["As", "4d", 0, 0.1899, 0.0689], ["As", "4e", 0.5, 0.1916, 0.4486]]}}, "values": {"formation_energy_eV_per_atom": -1.186, "energy_above_hull_meV_per_atom": 34, "cohesive_energy_eV_per_atom": 5.3, "band_gap_eV": 0.0, "states_at_fermi_level_per_eV_per_atom": 0.45, "unenhanced_sommerfeld_coefficient_mJ_per_K2_per_mol_of_atoms": 1.07, "density_g_per_cm3": 6.01, "volume_Å3_per_atom": 19.52, "magnetic_order": "none", "dimensions_of_bonding": 3, "is_polar": true, "nearest_neighbours_Å": {"Sc–As": 2.69, "Zr–As": 2.72, "Zr–Zr": 2.79}, "neighbours": {"Sc1": "5 As (2 at 2.69, 1 at 2.89 and 2 at 2.95 Å), 4 Zr at 3.33 Å and 6 Sc (4 at 3.49 and 2 at 3.60 Å) [distorted ScAs₅ trigonal bipyramid]", "Sc2": "5 As at 2.69 to 2.96 Å, 6 Zr (2 at 3.32, 2 at 3.34 and 2 at 3.49 Å) and 4 Sc (2 at 3.48 and 2 at 3.60 Å) [distorted ScAs₅ trigonal bipyramid]", "Sc3": "5 As (2 at 2.69, 1 at 2.89 and 2 at 2.96 Å), 5 Zr (4 at 3.33 and 1 at 3.61 Å) and 5 Sc (2 at 3.48, 2 at 3.49 and 1 at 3.61 Å) [distorted ScAs₅ trigonal bipyramid]", "Zr1": "5 As (2 at 2.72, 1 at 2.90 and 2 at 2.95 Å), 4 Zr at 3.31 Å and 6 Sc (4 at 3.49 and 2 at 3.61 Å) [distorted ZrAs₅ trigonal bipyramid]", "Zr2": "3 Zr (1 at 2.79, 1 at 2.80 and 1 at 3.31 Å), 6 As (3 at 2.87 and 3 at 2.88 Å) and 5 Sc (1 at 3.32, 3 at 3.33 and 1 at 3.34 Å) [ZrAs₆ octahedron, angles 72 to 99°]", "As1": "3 Sc (2 at 2.70 and 1 at 2.89 Å) and 6 Zr (4 at 2.87 and 2 at 2.95 Å)", "As2": "4 Sc (2 at 2.69 and 2 at 2.95 Å) and 5 Zr (4 at 2.88 and 1 at 2.90 Å)", "As3": "5 Sc (2 at 2.69, 1 at 2.92 and 2 at 2.96 Å) and 4 Zr at 2.88 Å", "As4": "4 Sc (1 at 2.69, 1 at 2.89 and 2 at 2.96 Å) and 5 Zr (1 at 2.72 and 4 at 2.87 Å)"}, "lowest_mixture_of_other_formulas": [{"formula": "Zr3As", "space_group": "P4_2/n", "share_of_atoms": 0.417, "formation_energy_eV_per_atom": -0.834, "structure_is_from": "the Materials Project"}, {"formula": "ScAs", "space_group": "Fm-3m", "share_of_atoms": 0.375, "formation_energy_eV_per_atom": -1.593, "structure_is_from": "the Materials Project"}, {"formula": "Sc3As2", "space_group": "Pnma", "share_of_atoms": 0.208, "formation_energy_eV_per_atom": -1.324, "structure_is_from": "the Materials Project"}], "energy_above_that_mixture_meV_per_atom": 34}, "notes_on_the_results": {"notes": ["Through their 5 As, Sc1 and Sc2 each share faces with 4 Zr, edges with 4 Sc and 2 Zr, and corners with 8 Sc (Sc–As–Sc 84 to 143°) and 8 Zr. Through its 5 As, Sc3 shares faces with 4 Zr, edges with 6 Sc, and corners with 5 Sc (Sc–As–Sc 84 to 142°) and 11 Zr. Through its 5 As, Zr1 shares faces with 4 Zr, edges with 6 Sc, and corners with 6 Sc and 10 Zr (Zr–As–Zr 125 to 143°). Through its 6 As, Zr2 shares faces with 5 Sc and 3 Zr, edges with 3 Zr, and corners with 10 Sc and 8 Zr (Zr–As–Zr 125 to 142°).", "The relaxed crystal is itself among the listed phases, one from Alexandria.", "No lower state came from starting with parallel or opposed spins."]}, "run_times": {"relaxation_and_ground_state": ["The learned potential PET-MAD, first guess at the structure, which DFT may not use (16 atoms): 14 s on 4 vCPUs (AMD EPYC).", "r²SCAN single point, 3 runs (16 atoms): from 35 s (144 k-points, light settings) to 41 s (120 k-points, light settings) on 4 vCPUs, summing to 1.9 min.", "r²SCAN single point, 9 runs: from 11 s (16 atoms, 120 k-points, spin-polarised, light settings) to 31 s (32 atoms, 72 k-points, spin-polarised, light settings) on 16 vCPUs, summing to 2.5 min.", "r²SCAN relaxation (16 atoms, 120 k-points, 6 steps): 16 s on 16 vCPUs (AMD EPYC).", "r²SCAN single point with band energies (16 atoms, 175 k-points, bands at 118 k-points): 35 s on 16 vCPUs (Intel Xeon).", "Together these used 62 vCPU-minutes."]}}